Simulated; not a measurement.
{"reaction": "FeCpI(CO)2 → FeCpI(CO) + CO", "what": "Loss of CO from dicarbonyl(cyclopentadienyl)iodoiron as a neutral molecule, in the gas", "ligands": {"Cp": "cyclopentadienyl", "CO": "carbonyl"}, "about": "Each species is calculated as one uncharged molecule in vacuum, in its lowest form found, whatever its form in a real solid, liquid or vapour. Molecules are chosen to fill series, and some have never been made.", "series": ["Loss of CO from FeCp(CO)2Z as a neutral molecule, in the gas"], "method": {"program": "The DFT code, in Gaussian basis sets, with all electrons and scalar relativity (X2C).", "structures": "Shapes, conformers and spins were searched with the learned potential OrbMol-v2. The lowest few of each spin were then relaxed in PBE0-D3(BJ), which also gave the harmonic vibrations. That used x2c-TZVPPall on C and H, and the energies' basis on other atoms.", "energies": "Single points on those structures, each with a search for lower electronic states, in x2c-TZVPPall (quadruple zeta from K on) with added diffuse functions, and with no counterpoise correction. Open shells are unrestricted, and so is a singlet where that lowers it. Each species has the spin that is lowest in ωB97M-V, which is the main method. ωB97M(2) is a double hybrid. Its second-order term can fail badly for a partly filled d shell, above all in the first row.", "CCSD(T)": "On restricted Hartree–Fock orbitals, in x2c-TZVPPall, plus MP2's change on going to x2c-QZVPPall with added diffuse functions. Hf to Hg instead have cc-pwCVTZ-PP and cc-pwCVQZ-PP, with core potentials. The valence is correlated, with any shells just under it, and the rest is frozen. It isn't extrapolated to a complete basis.", "thermal_terms": "An ideal gas at 1 bar, of rigid rotors with PBE0-D3(BJ)'s unscaled harmonic vibrations. The entropy of modes under about 100 cm⁻¹ is damped by Grimme's formula. Only one conformer counts, so entropies and free energies of floppy molecules are rough. All the methods share these terms, and the spin–orbit shift.", "charges_and_bond_orders": "Intrinsic charges and spin populations come from the DFT code's own form of intrinsic atomic orbitals, and bond orders are Wiberg–Mayer indices in similar orbitals.", "spin_orbit_coupling": "Its shift is that of self-consistent two-component PBE0, in a triple-zeta basis with spin–orbit core potentials on heavy atoms. A light degenerate radical has its first-order lowering instead, and a free F, Cl or Br atom has its hydride's shift plus that lowering (an atom's from the DFT code's built-in PBE atom)."}, "check_against_measurements": "On 25 measured binding enthalpies of neutral ligands (mostly CO on transition metals, and amines and ethers on group 13), ωB97M-V is off by a mean of 13 kJ/mol (12%), and misses the marks that were set beforehand. Its changes between like molecules are 52% off, and 23 of the 27 clear ones have the right sign. The other methods' mean errors are PBE0-D3(BJ) 14% (a miss), r²SCAN-D4 17% (a miss), ωB97M(2) 27% (a miss), CCSD(T) 9.9% on 18. CCSD(T)'s leaves out 2 cases with a free Cu atom or opposed spins, withheld by a rule made after this check showed that such values can be far off.", "check_of_the_search": "Of 139 random reactions that were searched again, with 2.5 times the effort and other random starts, 0 of 263 species and 2 of 32 saddles came out over 4 kJ/mol lower. The largest fall in a barrier was 41 kJ/mol (13%). The reaction enthalpies moved by a mean of 0.1 kJ/mol (0.04%). That leaves out 1 whose repeat hadn't ended.", "doubts": ["Some of these results are doubtful; see the notes after them."], "products_less_reactants": {"enthalpy_at_298_K_kJ_per_mol": {"ωB97M-V": 93.8, "PBE0-D3(BJ)": 113.1, "r²SCAN-D4": 161.9, "ωB97M(2)": 253.1, "CCSD(T)": 152.9}, "agreement": "The 5 values agree on its sign. They span 159 kJ/mol, or 170% of ωB97M-V's.", "its_parts_kJ_per_mol": {"ωB97M-V electronic energy": 103.5, "spin–orbit shift": 0.3, "PBE0-D3(BJ) zero-point energy": -14.6, "heating to 298 K": 4.7}, "PBE0-D3(BJ)_entropy_at_298_K_J_per_mol_K": 179, "ωB97M-V_Gibbs_energy_at_1_bar_kJ_per_mol": {"298 K": 40, "500 K": 4, "700 K": -32}, "D3(BJ)_dispersion's_part_of_PBE0's_value_kJ_per_mol": 13.6}, "the_broken_bond_in_PBE0-D3(BJ)": {"ligand": "CO", "distances_Å": {"Fe–C": 1.763}, "bond_order": 0.89, "relaxed_force_constant_N_per_m": 303, "ligand's_intrinsic_charge_e": -0.05, "ligand's_Bader_charge_e": -0.13, "electronic_energy_to_part_the_unrelaxed_fragments_kJ_per_mol": 166, "their_relaxation_afterwards_kJ_per_mol": {"the rest": -42, "the ligand": -1}}, "ceilings_on_the_rate": {"method": "A rough ceiling, as no path was searched: the equilibrium constant, times the rate at which the two products would rejoin if every collision of hard spheres 5 Å across did so, and at most kT/h. A barrier to rejoining, a change of spin or the need to line up makes the real rate lower, perhaps by powers of ten. It's the forward rate alone, in the high-pressure limit, so a small molecule at a reactor's pressure can be far slower, and a surface far faster. The rates aren't checked against measurements, and an error of 10 kJ/mol changes one 8-fold at 300 °C. The methods share their entropies, whose error can be tenfold too, and isn't in the spread.", "200 °C": {"log10_of_the_rate_per_s": {"ωB97M-V": 8.9, "PBE0-D3(BJ)": 6.8, "r²SCAN-D4": 1.4, "ωB97M(2)": -8.7, "CCSD(T)": 2.4}, "spread_across_methods_in_powers_of_ten": 17.6, "in_ωB97M-V": {"set_by": "the products' parting", "ΔH_kJ_per_mol": 94, "log10_of_the_prefactor_of_exp(−ΔH/RT)_per_s": 19.3}}, "300 °C": {"log10_of_the_rate_per_s": {"ωB97M-V": 10.7, "PBE0-D3(BJ)": 8.9, "r²SCAN-D4": 4.5, "ωB97M(2)": -3.8, "CCSD(T)": 5.3}, "spread_across_methods_in_powers_of_ten": 14.5, "in_ωB97M-V": {"set_by": "the products' parting", "ΔH_kJ_per_mol": 93, "log10_of_the_prefactor_of_exp(−ΔH/RT)_per_s": 19.2}}, "400 °C": {"log10_of_the_rate_per_s": {"ωB97M-V": 11.9, "PBE0-D3(BJ)": 10.4, "r²SCAN-D4": 6.6, "ωB97M(2)": -0.4, "CCSD(T)": 7.3}, "spread_across_methods_in_powers_of_ten": 12.4, "in_ωB97M-V": {"set_by": "the products' parting", "ΔH_kJ_per_mol": 92, "log10_of_the_prefactor_of_exp(−ΔH/RT)_per_s": 19.1}}}, "species": [{"species": "FeCpI(CO)2", "name": "dicarbonyl(cyclopentadienyl)iodoiron", "formula": "C7H5FeIO2", "spin": "singlet", "spins_tried": ["singlet", "triplet", "quintet"], "starts_relaxed": {"by the learned potential": 38, "by DFT, until clearly higher": 4}, "in_PBE0-D3(BJ)": {"bonds_to_the_centre": [{"ligand": "Cp", "count": 1, "binds": "by 5 of its 5 possible donor atoms", "distances_Å": {"Fe–C": [2.068, 2.069, 2.094, 2.094, 2.11]}, "sum_of_those_bonds'_orders": 1.37, "ligand's_intrinsic_charge_e": -0.2}, {"ligand": "I", "count": 1, "distances_Å": {"Fe–I": 2.588}, "bond_order": 0.56, "relaxed_force_constant_N_per_m": 130, "ligand's_intrinsic_charge_e": -0.37}, {"ligand": "CO", "count": 2, "distances_Å": {"Fe–C": 1.763}, "bond_order": 0.89, "relaxed_force_constant_N_per_m": 303, "ligand's_intrinsic_charge_e": -0.05}], "angles_degrees": {"C–Fe–C": [94], "C–Fe–Cp": [126], "C–Fe–I": [87], "Cp–Fe–I": [124]}, "centre's_charge_e": {"intrinsic": 0.67, "Bader": 0.8}, "dipole_moment_D": 5.32, "highest_filled_level_eV": -6.31, "orbital_gap_eV": 4.51, "zero_point_energy_kJ_per_mol": 274.1, "entropy_at_298_K_J_per_mol_K": 439, "strongest_harmonic_infrared_bands_[cm⁻¹,km/mol]": [[583, 62], [592, 84], [649, 53], [2122, 743], [2153, 680]], "atoms_Å": "Fe 0.000 0.000 0.000; C 1.450 1.514 -0.238; C 1.071 1.409 1.118; C 1.371 0.082 1.547; C 1.921 -0.618 0.452; C 1.968 0.271 -0.663; H 1.295 2.375 -0.867; H 0.626 2.188 1.715; H 1.192 -0.324 2.530; H 2.235 -1.650 0.456; H 2.321 0.036 -1.654; I -1.577 1.288 -1.597; C -1.379 -0.182 1.083; O -2.239 -0.296 1.817; C -0.372 -1.449 -0.933; O -0.569 -2.398 -1.527"}}, {"species": "FeCpI(CO)", "name": "carbonyl(cyclopentadienyl)iodoiron", "formula": "C6H5FeIO", "spin": "triplet", "⟨S²⟩_in_ωB97M-V": 2.05, "spins_tried": ["singlet", "triplet", "quintet"], "electronic_energies_of_other_low_spins_over_this_one_kJ_per_mol": {"quintet": {"ωB97M-V": 16.2, "PBE0-D3(BJ)": 10.5, "r²SCAN-D4": 46.1, "ωB97M(2)": 97.9}, "broken-symmetry singlet (a mixture of spins, with ⟨S²⟩ = 0.69 in ωB97M-V)": {"ωB97M-V": 31.1, "PBE0-D3(BJ)": 30.6, "r²SCAN-D4": 9.4, "ωB97M(2)": -12.5}}, "starts_relaxed": {"by the learned potential": 126, "by DFT, until clearly higher": 7}, "in_PBE0-D3(BJ)": {"bonds_to_the_centre": [{"ligand": "Cp", "count": 1, "binds": "by 5 of its 5 possible donor atoms", "distances_Å": {"Fe–C": [2.125, 2.125, 2.169, 2.184, 2.184]}, "sum_of_those_bonds'_orders": 1.07, "ligand's_intrinsic_charge_e": -0.38}, {"ligand": "I", "count": 1, "distances_Å": {"Fe–I": 2.511}, "bond_order": 0.65, "relaxed_force_constant_N_per_m": 144, "ligand's_intrinsic_charge_e": -0.45}, {"ligand": "CO", "count": 1, "distances_Å": {"Fe–C": 1.787}, "bond_order": 0.9, "relaxed_force_constant_N_per_m": 264, "ligand's_intrinsic_charge_e": -0.08}], "angles_degrees": {"C–Fe–Cp": [133], "C–Fe–I": [94], "Cp–Fe–I": [133]}, "centre's_charge_e": {"intrinsic": 0.91, "Bader": 0.91}, "centre's_intrinsic_spin_population": 2.07, "dipole_moment_D": 4.48, "highest_filled_level_eV": -6.29, "orbital_gap_eV": 4.0, "zero_point_energy_kJ_per_mol": 246.1, "entropy_at_298_K_J_per_mol_K": 420, "strongest_harmonic_infrared_bands_[cm⁻¹,km/mol]": [[508, 30], [540, 30], [831, 89], [1048, 12], [2135, 890]], "atoms_Å": "Fe 0.000 0.000 0.000; C -0.270 0.344 -2.080; C -0.121 -1.044 -1.914; C 1.146 -1.279 -1.325; C 1.822 -0.039 -1.204; C 0.946 0.973 -1.635; H -1.127 0.853 -2.492; H -0.868 -1.796 -2.118; H 1.531 -2.238 -1.019; H 2.801 0.104 -0.775; H 1.150 2.032 -1.659; I -0.012 -1.433 2.061; C -0.953 1.309 0.755; O -1.559 2.143 1.231"}}, {"species": "CO", "name": "carbon monoxide", "formula": "CO", "smiles": "[C-]#[O+]", "spin": "singlet"}], "notes_on_the_results": {"doubts": ["ωB97M-V's reaction energy is 59 kJ/mol below CCSD(T)'s 163 (both electronic), so the main value is unsure.", "The reaction energy by ωB97M(2) lies 91 kJ/mol outside the range of ωB97M-V, PBE0-D3(BJ) and r²SCAN-D4. Either side may be wrong, as where one determinant describes a species badly.", "In ωB97M-V the quintet of FeCpI(CO) is only 16 kJ/mol higher, which is too little to be sure of its spin.", "The methods disagree on the spin of FeCpI(CO): the broken-symmetry singlet (a mixture of spins, with ⟨S²⟩ = 0.69 in ωB97M-V) is lower in ωB97M(2). Every value is for the triplet.", "CCSD(T) is unsure for FeCpI(CO)2, whose T1 diagnostic is 0.049.", "CCSD(T) is unsure for FeCpI(CO), whose T1 diagnostic is 0.043."]}, "run_times": ["search over shapes, conformers and spins, with the learned potential OrbMol-v2, 3 runs (2 to 16 atoms): 11 to 159 s each on 4 vCPUs (Intel Xeon).", "PBE0-D3(BJ) relaxations and vibrations, in the DFT code, 2 runs (14 to 16 atoms): 2,030 to 4,470 s each on 8 vCPUs (AMD EPYC).", "single points in four functionals, with PBE0's charges and bond orders, in the DFT code, 4 runs (14 to 16 atoms): 518 to 1,117 s each on 8 vCPUs (AMD EPYC).", "PBE0-D3(BJ) relaxations and vibrations, in the DFT code (2 atoms): 6 s on 4 vCPUs (AMD EPYC).", "single points in four functionals, with PBE0's charges and bond orders, in the DFT code (2 atoms): 9 s on 4 vCPUs (AMD EPYC).", "PBE0 single points without and with spin–orbit coupling, in the DFT code, 2 runs (14 to 16 atoms): 92 to 170 s each on 8 vCPUs (AMD EPYC).", "CCSD(T) in a triple-zeta basis, and MP2 in a quadruple-zeta one, in the DFT code, 2 runs (14 to 16 atoms): 35 to 111 s each on one H200.", "PBE0 single points without and with spin–orbit coupling, in the DFT code (2 atoms): 3 s on 4 vCPUs (AMD EPYC).", "CCSD(T) in a triple-zeta basis, and MP2 in a quadruple-zeta one, in the DFT code (2 atoms): 3 s on 4 vCPUs (AMD EPYC).", "PBE0-D3(BJ) single points of the two unrelaxed fragments, in the DFT code (14 atoms): 35 s on 8 vCPUs (AMD EPYC)."]}